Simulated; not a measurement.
{"series": "Guests making the same hops into vacancies of amorphous Cu₅₀Ta₅₀, in which only the guest changes", "guest": "Zn", "host": "amorphous Cu₅₀Ta₅₀", "what": "One Zn atom on a site of Cu or Ta, hopping into a vacancy of that site's element beside it. A real glass needn't diffuse by vacancies, which can close up, above all when it's warm.", "method": "Plane-wave PAW DFT in our DFT code, in neutral cells at the host's own lattice, with a Gaussian smearing of 0.1 eV and no vibrational terms. r²SCAN relaxed the atoms to about 0.025 eV/Å, and ran climbing-image elastic bands to 0.06, at the one k-point (¼, ¼, ¼) and without the program's default test that a top has only one unstable direction. Its energies are single points with a search for lower electronic states, on a shifted 2×2×2 mesh, with a smooth cutoff centred on 510 eV, and are extrapolated to no smearing. PBEsol and RPBE have the same structures, scaled to the host's volume in that functional, with no relaxation or search of their own, so a very low barrier can come out negative. They start from r²SCAN's state, or for a foreign guest from V to Ni afresh, with a moment on it.", "search": "The learned potential PET-MAD-S 1.6 tried 24 random vacancies, each with up to three of its nearest like atoms. 12 stayed open at both ends of a hop with a barrier, and each took its easiest such hop. r²SCAN ran 10 of them for the host's own atom, and these are among those that it confirmed. So they aren't a fair sample of all its sites, and probably favour that atom over a guest. A guest starts from that atom's band. The potential also relaxed three bowed paths for it, and r²SCAN ran the lowest that went another way, if that was about as low. Other neighbours' hops, and the vacancy's way back round the guest, weren't tried.", "definitions": "The substitution energy is that of exchanging a host atom for the guest, with both elements as reservoirs. It and the binding count from any lower state to which the host relaxed once its atom was put back (host_settled_by_eV). A vacancy's formation energy is against its own element too. The binding is positive where the guest makes the vacancy cheaper to form. The barrier is the path's top over its start. The activation over the host's own atom is the guest's barrier, less that atom's on the same hop and less the binding. An element's reference is its crystal, relaxed in each functional: hexagonal close-packed Zn; face-centred cubic Cu; body-centred cubic Ta. A rate is (kT/h) exp(−barrier/kT), with that prefactor assumed, for a guest that is already at the start. It ignores the hop back, and so is no rate of diffusion. Neighbours lie within 0.45 Å of the sum of the two covalent radii. Charges and volumes are Bader's, and are null where the program warned of unstable basins at or beside the guest, and for Be, whose charges proved erratic. Moments are Hirshfeld's, and in a host that is otherwise no magnet a small one on the cell alone may be an artefact. atoms_near lists those within 3.6 Å of the guest, by their x, y and z from it in Å. band is at the one k-point, and gives each image's distance of the guest from its start in Å, and its energy in eV. Of the other bands, an unfinished one was usually stopped as too high, so its top is no saddle, and one to no well ends under 0.05 eV below its top. band's_warnings are the program's own codes. estimated_change_at_a_relaxed_volume_eV comes from the pressures and the bulk modulus, and isn't included in any value.", "lab_check": "This missed its check. In 14 cases in glasses of metals alone, changes between guests in the main method's mean activation over the host's own atom were set against those in measured activation energies of diffusion (Hahn et al., 1987; Dörner and Mehrer, 1991; Sharma et al., 1994; Faupel et al., 2003). They were off by a mean of 0.28 eV, or 99% of their measured size, and 3 of the 6 over 0.3 eV had the right sign. No barrier, binding, substitution energy or vacancy's energy was checked by itself.", "known_errors": "Sites differ, and one guest's barriers in one host scatter by a median 60% of their mean. A missed path leaves a barrier too high. Twice as many bowed paths from another seed moved 48 barriers by a mean of 0.000 eV (0.0% of their mean size). Going from the one k-point to the mesh moved 1309 barriers of voids and vacancies by a mean of 0.05 eV (5% of their mean size), and a 3×3×3 mesh then moved 16 voids' barriers by a mean of 0.02 eV (1% of their mean size). VASP's r²SCAN, on the same structures, differed from 23 barriers by a mean of 0.005 eV (0.5% of their mean size). The test of a top's order left 13 voids' barriers unchanged, 12 of them in metallic glasses. Three more, in trial cells of nitrides, gave no comparison, as the repeat found a lower start. No larger cell was tried.", "the_host": {"cells": "3 periodic cells with no surface, chosen from four or five for a low energy and no strong Bragg peak, though so small a cell can be partly ordered or demixed. Learned potentials quenched them from the melt (NEP89, under 1 GPa, at about 2 K/ps; PET-MAD-S 1.6 at about 50 K/ps). The learned PET-MAD-S 1.6 annealed each briefly and kept whichever of 550 or more local disturbances, swaps of unlike atoms among them, lowered it, and r²SCAN relaxed it to about zero stress. Such a glass can still settle further, and a deposited film can be more porous, less pure or crystalline.", "atoms_in_a_cell": {"Cu": 50, "Ta": 50}, "in_r²SCAN_without_spin": {"density_g_cm3": 13.54, "one_cell's_rough_bulk_modulus_GPa": 190, "states_at_the_Fermi_level_per_eV_and_atom": 0.66}}, "over_the_hops": {"on_Cu_sites": {"substitution_energy_eV": {"count": 2, "mean": {"r²SCAN": -0.1, "PBEsol": -0.06, "RPBE": -0.02}, "r²SCAN's_range": [-0.16, -0.04], "r²SCAN's_standard_error": 0.06, "methods'_agreement_beyond_0.05_eV": {"on_each_member's_sign": {"agree": 1, "disagree": 0, "too_close_to_tell": 1}, "on_each_pair's_order": {"agree": 1, "disagree": 0}}}, "binding_to_the_vacancy_eV": {"count": 2, "mean": {"r²SCAN": 0.07, "PBEsol": 0.07, "RPBE": 0.07}, "r²SCAN's_range": [0.04, 0.11], "r²SCAN's_standard_error": 0.03, "methods'_agreement_beyond_0.05_eV": {"on_each_member's_sign": {"agree": 1, "disagree": 0, "too_close_to_tell": 1}, "on_each_pair's_order": {"agree": 1, "disagree": 0}}}, "barrier_eV": {"count": 2, "mean": {"r²SCAN": 0.64, "PBEsol": 0.59, "RPBE": 0.46}, "r²SCAN's_range": [0.21, 1.08], "r²SCAN's_standard_error": 0.43, "methods'_agreement_beyond_0.05_eV": {"on_each_member's_sign": {"agree": 1, "disagree": 0, "too_close_to_tell": 1}, "on_each_pair's_order": {"agree": 1, "disagree": 0}}}, "activation_over_the_host's_own_atom_eV": {"count": 2, "mean": {"r²SCAN": -0.2, "PBEsol": -0.2, "RPBE": -0.2}, "r²SCAN's_range": [-0.3, -0.1], "r²SCAN's_standard_error": 0.1, "methods'_agreement_beyond_0.05_eV": {"on_each_member's_sign": {"agree": 2, "disagree": 0}, "on_each_pair's_order": {"agree": 1, "disagree": 0}}}}, "on_Ta_sites": {"substitution_energy_eV": {"count": 2, "mean": {"r²SCAN": 0.27, "PBEsol": 0.26, "RPBE": 0.27}, "r²SCAN's_range": [-0.14, 0.68], "r²SCAN's_standard_error": 0.41, "methods'_agreement_beyond_0.05_eV": {"on_each_member's_sign": {"agree": 2, "disagree": 0}, "on_each_pair's_order": {"agree": 1, "disagree": 0}}}, "binding_to_the_vacancy_eV": {"count": 2, "mean": {"r²SCAN": -0.04, "PBEsol": -0.04, "RPBE": 0.04}, "r²SCAN's_range": [-0.13, 0.05], "r²SCAN's_standard_error": 0.09, "methods'_agreement_beyond_0.05_eV": {"on_each_member's_sign": {"agree": 0, "disagree": 0, "too_close_to_tell": 2}, "on_each_pair's_order": {"agree": 1, "disagree": 0}}}, "barrier_eV": {"count": 2, "mean": {"r²SCAN": 0.23, "PBEsol": 0.2, "RPBE": 0.21}, "r²SCAN's_range": [0.16, 0.31], "r²SCAN's_standard_error": 0.07, "methods'_agreement_beyond_0.05_eV": {"on_each_member's_sign": {"agree": 2, "disagree": 0}, "on_each_pair's_order": {"agree": 1, "disagree": 0}}}, "activation_over_the_host's_own_atom_eV": {"count": 2, "mean": {"r²SCAN": -0.15, "PBEsol": -0.14, "RPBE": -0.24}, "r²SCAN's_range": [-0.36, 0.07], "r²SCAN's_standard_error": 0.22, "methods'_agreement_beyond_0.05_eV": {"on_each_member's_sign": {"agree": 1, "disagree": 0, "too_close_to_tell": 1}, "on_each_pair's_order": {"agree": 1, "disagree": 0}}}}}, "hops": [{"hop": 1, "cell": 1, "between_sites_of": "Cu", "barrier_eV": {"r²SCAN": 0.21, "PBEsol": 0.18, "RPBE": 0.04}, "end_over_start_eV": {"r²SCAN": -0.21, "PBEsol": -0.18, "RPBE": -0.26}, "substitution_energy_eV": {"r²SCAN": -0.16, "PBEsol": -0.11, "RPBE": -0.07}, "binding_to_the_vacancy_eV": {"r²SCAN": 0.11, "PBEsol": 0.1, "RPBE": 0.1}, "activation_over_the_host's_own_atom_eV": {"r²SCAN": -0.3, "PBEsol": -0.29, "RPBE": -0.28}, "barrier_of_the_host's_own_atom_eV": {"r²SCAN": 0.41, "PBEsol": 0.36, "RPBE": 0.22}, "vacancy's_formation_energy_with_no_guest_eV": {"r²SCAN": 1.81, "PBEsol": 1.83, "RPBE": 1.63}, "log10_of_the_hop's_rate_per_s": {"100 °C": {"r²SCAN": 10.0, "PBEsol": 10.5, "RPBE": 12.4, "spread": 2.4}, "400 °C": {"r²SCAN": 11.6, "PBEsol": 11.8, "RPBE": 12.9, "spread": 1.3}}, "in_r²SCAN": {"with_no_vacancy": {"distance_from_the_site_Å": 0.1, "neighbours": {"Cu": {"count": 5, "shortest_Å": 2.43, "mean_Å": 2.59}, "Ta": {"count": 8, "shortest_Å": 2.71, "mean_Å": 2.96}}, "charge_e": null, "moment_μB": 0.0}, "at_the_start": {"neighbours": {"Cu": {"count": 3, "shortest_Å": 2.46, "mean_Å": 2.56}, "Ta": {"count": 8, "shortest_Å": 2.71, "mean_Å": 2.9}}, "charge_e": null, "moment_μB": 0.0, "atoms_near": "Cu -1.40 0.93 -1.79; Cu -1.41 2.15 0.24; Cu 0.75 0.35 -2.50; Ta 1.48 -1.96 -1.13; Ta -0.98 0.67 2.50; Ta 2.28 0.64 1.44; Ta -2.78 -0.25 0.64; Ta 0.84 -1.84 2.04; Ta 1.06 2.56 -0.92; Ta -1.48 -1.85 -1.81; Cu 0.57 2.58 1.63; Ta 3.08 0.37 -1.10"}, "at_the_top": {"neighbours": {"Cu": {"count": 1, "shortest_Å": 2.6, "mean_Å": 2.6}, "Ta": {"count": 7, "shortest_Å": 2.67, "mean_Å": 2.83}}, "charge_e": -0.4, "volume_Å³": 15.9, "moment_μB": 0.0, "atoms_near": "Cu -1.02 1.42 -1.93; Ta 1.89 -1.12 -1.52; Ta -2.63 0.54 0.37; Ta 1.60 -1.23 1.85; Ta -0.73 1.53 2.21; Ta -1.18 -1.23 -2.22; Ta 2.52 1.35 0.98; Cu -1.09 2.84 -0.06; Ta 0.24 -3.08 -0.36; Cu 1.11 1.10 -2.90; Ta -2.60 -2.36 -0.10"}, "moving_most_across_the_top": "the guest", "at_the_end": {"neighbours": {"Ta": {"count": 9, "shortest_Å": 2.63, "mean_Å": 2.8}}, "charge_e": -0.76, "volume_Å³": 16.6, "moment_μB": 0.0}, "jump_Å": 2.02, "neighbours_left_behind": 6, "other_atoms_that_moved_over_1_Å": [], "band": [[0.0, 0.0], [0.1, 0.03], [0.4, 0.13], [0.9, 0.22], [1.1, 0.18], [1.8, -0.08], [2.0, -0.15]], "moved_with_spin": false, "rise_in_the_cell's_pressure_from_start_to_top_GPa": 0.19, "estimated_change_at_a_relaxed_volume_eV": {"barrier": 0.0}}}, {"hop": 2, "cell": 1, "between_sites_of": "Ta", "barrier_eV": {"r²SCAN": 0.31, "PBEsol": 0.26, "RPBE": 0.24}, "end_over_start_eV": {"r²SCAN": 0.03, "PBEsol": 0.03, "RPBE": 0.03}, "substitution_energy_eV": {"r²SCAN": 0.68, "PBEsol": 0.65, "RPBE": 0.63}, "binding_to_the_vacancy_eV": {"r²SCAN": 0.05, "PBEsol": 0.03, "RPBE": 0.1}, "activation_over_the_host's_own_atom_eV": {"r²SCAN": -0.36, "PBEsol": -0.34, "RPBE": -0.48}, "barrier_of_the_host's_own_atom_eV": {"r²SCAN": 0.62, "PBEsol": 0.58, "RPBE": 0.61}, "vacancy's_formation_energy_with_no_guest_eV": {"r²SCAN": 2.24, "PBEsol": 2.27, "RPBE": 2.0}, "log10_of_the_hop's_rate_per_s": {"100 °C": {"r²SCAN": 8.7, "PBEsol": 9.4, "RPBE": 9.7, "spread": 1.0}, "400 °C": {"r²SCAN": 10.8, "PBEsol": 11.2, "RPBE": 11.4, "spread": 0.6}}, "in_r²SCAN": {"with_no_vacancy": {"distance_from_the_site_Å": 0.2, "neighbours": {"Cu": {"count": 4, "shortest_Å": 2.54, "mean_Å": 2.7}, "Ta": {"count": 9, "shortest_Å": 2.6, "mean_Å": 2.99}}, "charge_e": -0.26, "volume_Å³": 14.4, "moment_μB": 0.0}, "at_the_start": {"neighbours": {"Cu": {"count": 4, "shortest_Å": 2.59, "mean_Å": 2.65}, "Ta": {"count": 7, "shortest_Å": 2.81, "mean_Å": 3.04}}, "charge_e": -0.01, "volume_Å³": 15.7, "moment_μB": 0.0, "atoms_near": "Cu 1.01 -1.95 1.37; Cu -0.89 -0.70 2.39; Cu -0.05 -0.75 -2.55; Cu 0.09 1.60 -2.18; Ta 1.52 2.35 0.19; Ta -2.83 0.55 0.75; Ta -2.39 0.44 -1.81; Ta 1.97 -2.12 -1.08; Ta -1.25 2.83 -0.14; Ta -0.61 2.01 2.32; Ta 1.61 0.30 2.71; Ta 2.66 0.70 -2.12; Ta 3.51 0.14 0.60"}, "at_the_top": {"neighbours": {"Cu": {"count": 3, "shortest_Å": 2.49, "mean_Å": 2.53}, "Ta": {"count": 4, "shortest_Å": 2.85, "mean_Å": 2.98}}, "charge_e": 0.11, "volume_Å³": 15.9, "moment_μB": 0.0, "atoms_near": "Cu 0.47 0.06 -2.44; Cu 1.58 -1.13 1.59; Cu -0.34 0.11 2.55; Ta -2.30 1.38 0.94; Ta -1.92 1.32 -1.65; Ta 2.52 -1.29 -0.86; Cu 0.61 2.37 -1.98; Ta 0.38 -3.22 0.14; Cu -0.51 -2.32 2.42; Ta 1.96 2.91 0.39; Cu -2.57 -0.88 2.27; Ta -3.35 -1.00 -0.72"}, "moving_most_across_the_top": "the guest", "at_the_end": {"neighbours": {"Cu": {"count": 6, "shortest_Å": 2.63, "mean_Å": 2.81}, "Ta": {"count": 6, "shortest_Å": 2.77, "mean_Å": 2.99}}, "charge_e": 0.02, "volume_Å³": 15.4, "moment_μB": 0.0}, "jump_Å": 2.0, "neighbours_left_behind": 5, "other_atoms_that_moved_over_1_Å": [], "band": [[0.0, 0.0], [0.3, 0.06], [0.5, 0.18], [1.0, 0.29], [1.5, 0.18], [1.7, 0.07], [2.0, 0.0]], "moved_with_spin": false, "rise_in_the_cell's_pressure_from_start_to_top_GPa": 0.01, "estimated_change_at_a_relaxed_volume_eV": {"barrier": 0.0}}}, {"hop": 3, "cell": 2, "between_sites_of": "Ta", "barrier_eV": {"r²SCAN": 0.16, "PBEsol": 0.14, "RPBE": 0.17}, "end_over_start_eV": {"r²SCAN": -0.06, "PBEsol": -0.04, "RPBE": -0.03}, "substitution_energy_eV": {"r²SCAN": -0.14, "PBEsol": -0.13, "RPBE": -0.09}, "binding_to_the_vacancy_eV": {"r²SCAN": -0.13, "PBEsol": -0.11, "RPBE": -0.02}, "activation_over_the_host's_own_atom_eV": {"r²SCAN": 0.07, "PBEsol": 0.07, "RPBE": -0.01}, "barrier_of_the_host's_own_atom_eV": {"r²SCAN": 0.22, "PBEsol": 0.18, "RPBE": 0.2}, "vacancy's_formation_energy_with_no_guest_eV": {"r²SCAN": 2.41, "PBEsol": 2.34, "RPBE": 2.19}, "log10_of_the_hop's_rate_per_s": {"100 °C": {"r²SCAN": 10.7, "PBEsol": 10.9, "RPBE": 10.5, "spread": 0.4}, "400 °C": {"r²SCAN": 11.9, "PBEsol": 12.1, "RPBE": 11.8, "spread": 0.3}}, "in_r²SCAN": {"with_no_vacancy": {"distance_from_the_site_Å": 0.2, "neighbours": {"Cu": {"count": 5, "shortest_Å": 2.41, "mean_Å": 2.62}, "Ta": {"count": 6, "shortest_Å": 2.75, "mean_Å": 2.84}}, "charge_e": -0.23, "volume_Å³": 13.8, "moment_μB": 0.0}, "at_the_start": {"neighbours": {"Cu": {"count": 5, "shortest_Å": 2.47, "mean_Å": 2.65}, "Ta": {"count": 5, "shortest_Å": 2.82, "mean_Å": 2.87}}, "charge_e": -0.06, "volume_Å³": 14.7, "moment_μB": 0.0, "atoms_near": "Cu 0.69 -1.40 1.91; Cu 0.70 1.06 2.20; Cu -1.93 1.69 -0.60; Cu 2.22 0.75 -1.25; Ta -2.06 -0.60 -1.83; Ta 0.63 -1.40 -2.42; Ta -0.48 -2.82 -0.21; Ta 0.59 2.83 0.03; Ta 0.09 1.47 -2.49; Cu -1.56 1.80 1.71; Cu 2.88 -0.85 0.82; Cu 2.79 1.60 1.01"}, "at_the_top": {"neighbours": {"Cu": {"count": 4, "shortest_Å": 2.46, "mean_Å": 2.52}, "Ta": {"count": 6, "shortest_Å": 2.71, "mean_Å": 3.08}}, "charge_e": 0.04, "volume_Å³": 15.1, "moment_μB": 0.0, "atoms_near": "Cu 1.52 -1.24 1.47; Cu -1.21 1.91 -1.06; Cu -0.78 2.09 1.26; Cu 1.45 1.21 1.76; Ta -1.33 -0.41 -2.33; Ta 0.29 -2.71 -0.62; Ta -2.48 -1.94 -0.23; Ta 1.33 2.93 -0.40; Ta -0.87 -2.34 2.10; Ta 1.36 -1.20 -2.78; Ta 0.86 1.64 -2.93; Cu 2.94 0.89 -1.61; Ta -3.49 0.78 -0.06"}, "moving_most_across_the_top": "the guest", "at_the_end": {"neighbours": {"Cu": {"count": 4, "shortest_Å": 2.42, "mean_Å": 2.6}, "Ta": {"count": 6, "shortest_Å": 2.77, "mean_Å": 2.95}}, "charge_e": 0.01, "volume_Å³": 14.6, "moment_μB": 0.0}, "jump_Å": 2.12, "neighbours_left_behind": 4, "other_atoms_that_moved_over_1_Å": [], "band": [[0.0, 0.0], [0.5, 0.09], [0.9, 0.14], [1.1, 0.12], [1.6, -0.01], [1.9, -0.09], [2.1, -0.12]], "moved_with_spin": false, "rise_in_the_cell's_pressure_from_start_to_top_GPa": -0.03, "estimated_change_at_a_relaxed_volume_eV": {"barrier": 0.0}}}, {"hop": 4, "cell": 3, "between_sites_of": "Cu", "barrier_eV": {"r²SCAN": 1.08, "PBEsol": 1.01, "RPBE": 0.88}, "end_over_start_eV": {"r²SCAN": 0.27, "PBEsol": 0.27, "RPBE": 0.13}, "substitution_energy_eV": {"r²SCAN": -0.04, "PBEsol": -0.01, "RPBE": 0.03}, "binding_to_the_vacancy_eV": {"r²SCAN": 0.04, "PBEsol": 0.03, "RPBE": 0.03}, "activation_over_the_host's_own_atom_eV": {"r²SCAN": -0.1, "PBEsol": -0.11, "RPBE": -0.12}, "barrier_of_the_host's_own_atom_eV": {"r²SCAN": 1.14, "PBEsol": 1.1, "RPBE": 0.97}, "vacancy's_formation_energy_with_no_guest_eV": {"r²SCAN": 0.45, "PBEsol": 0.48, "RPBE": 0.47}, "log10_of_the_hop's_rate_per_s": {"100 °C": {"r²SCAN": -1.7, "PBEsol": -0.7, "RPBE": 1.0, "spread": 2.7}, "400 °C": {"r²SCAN": 5.1, "PBEsol": 5.6, "RPBE": 6.5, "spread": 1.4}}, "in_r²SCAN": {"with_no_vacancy": {"distance_from_the_site_Å": 0.1, "neighbours": {"Cu": {"count": 6, "shortest_Å": 2.37, "mean_Å": 2.63}, "Ta": {"count": 6, "shortest_Å": 2.61, "mean_Å": 2.79}}, "charge_e": -0.4, "volume_Å³": 13.2, "moment_μB": 0.0}, "at_the_start": {"neighbours": {"Cu": {"count": 5, "shortest_Å": 2.36, "mean_Å": 2.56}, "Ta": {"count": 6, "shortest_Å": 2.6, "mean_Å": 2.76}}, "charge_e": -0.5, "volume_Å³": 13.6, "moment_μB": 0.0, "atoms_near": "Cu -0.76 0.56 -2.16; Cu 1.29 1.96 -0.82; Cu 1.22 1.42 1.64; Ta 1.61 -1.46 1.42; Ta -1.30 0.15 2.27; Cu -1.15 -2.16 0.96; Ta 1.38 -0.97 -2.02; Ta -2.66 -0.09 -0.50; Ta -1.21 2.48 -0.08; Cu -1.07 -2.18 -1.45; Ta 3.23 0.31 -0.04; Cu 0.83 -0.13 3.50"}, "at_the_top": {"neighbours": {"Cu": {"count": 3, "shortest_Å": 2.33, "mean_Å": 2.37}, "Ta": {"count": 5, "shortest_Å": 2.54, "mean_Å": 2.84}}, "charge_e": -0.24, "volume_Å³": 14.6, "moment_μB": 0.0, "atoms_near": "Cu -1.42 -1.15 1.43; Cu -1.68 -1.16 -1.15; Cu -0.70 1.83 -1.47; Ta 1.65 0.82 -1.75; Ta 1.52 -0.09 2.08; Ta -2.75 1.08 -0.09; Ta -1.24 1.25 2.38; Cu -0.37 -0.35 -3.07; Ta 2.93 -1.16 -0.21; Ta 0.44 -3.21 1.08; Cu 1.23 3.18 -0.34; Cu 1.16 2.67 2.10"}, "moving_most_across_the_top": "the guest", "at_the_end": {"neighbours": {"Cu": {"count": 2, "shortest_Å": 2.38, "mean_Å": 2.42}, "Ta": {"count": 6, "shortest_Å": 2.61, "mean_Å": 2.73}}, "charge_e": -0.54, "volume_Å³": 15.2, "moment_μB": 0.0}, "jump_Å": 2.92, "neighbours_left_behind": 7, "other_atoms_that_moved_over_1_Å": [], "band": [[0.0, 0.0], [0.1, 0.16], [0.7, 0.78], [1.3, 1.06], [1.9, 0.89], [2.3, 0.58], [2.7, 0.39], [2.9, 0.35]], "moved_with_spin": false, "rise_in_the_cell's_pressure_from_start_to_top_GPa": 0.4, "estimated_change_at_a_relaxed_volume_eV": {"barrier": 0.02}}}], "run_times": ["r²SCAN relaxations and elastic bands in our DFT code, for a hop into a vacancy, 3 runs (99 atoms): 32 to 36 s each on one H200.", "searches for lower electronic states, and single points in r²SCAN, PBEsol and RPBE, in our DFT code, 6 runs (99 to 100 atoms): 49 to 163 s each on one H200.", "a search for paths on the learned potential PET-MAD-S 1.6, 4 runs (99 atoms): 131 to 822 s each on 4 vCPUs (AMD EPYC, Intel Xeon).", "r²SCAN relaxations and elastic bands in our DFT code, for a hop into a vacancy, 5 runs (99 atoms): 27 to 38 s each on one H100.", "searches for lower electronic states, and single points in r²SCAN, PBEsol and RPBE, in our DFT code, 9 runs (99 to 100 atoms): 52 to 159 s each on one H100.", "r²SCAN relaxations in our DFT code, of a guest on the host's site, 4 runs (100 atoms): 228 to 805 s each on 8 vCPUs (AMD EPYC, Intel Xeon).", "r²SCAN relaxation of an element's crystal in our DFT code, 3 runs (1 to 2 atoms): 9 to 11 s each on 8 vCPUs (AMD EPYC).", "PBEsol relaxation of an element's crystal in our DFT code, 3 runs (1 to 2 atoms): 6 to 8 s each on 8 vCPUs (AMD EPYC).", "RPBE relaxation of an element's crystal in our DFT code, 3 runs (1 to 2 atoms): 7 to 9 s each on 8 vCPUs (AMD EPYC)."]}